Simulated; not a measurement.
{"formula": "Ag2ZnP2S6", "space_group": "C2/c", "property": "electric field gradients and quadrupole couplings", "method": {"name": "r²SCAN+rVV10", "program": "dft", "known_error": "In our tests on 74 crystals, 83 quadrupole couplings of various elements lay typically 10% from the measured ones, and within 25% four times in five, though small ones can be far off."}, "notes": ["The gradients are for atoms at rest. Vzz is the tensor's principal value of largest size. A coupling is the size of eQVzz/h, for the isotope's tabulated quadrupole moment Q (Stone, IAEA, INDC(NDS)-0833, 2021). A site's number counts its element's sites in the structure's order.", "The remaining notes are on the crystal's structure and ground state.", "r²SCAN+rVV10 puts Cu's and Ag's filled d levels too high, so such a compound's gap is typically 0.6 to 1.1 eV too narrow, and can close."], "caution": "Some of these results are doubtful; see the notes after them.", "values": {"sites": {"Ag1": {"Vzz_1e21_V_per_m2": 10.0, "asymmetry": 0.09}, "Ag2": {"Vzz_1e21_V_per_m2": 12.1, "asymmetry": 0.12}, "Zn": {"Vzz_1e21_V_per_m2": -3.76, "asymmetry": 0.46, "Vzz_axis": "towards a neighbouring S", "isotope": "67Zn", "quadrupole_coupling_size_MHz": 11.1, "highest_NQR_line_MHz": 3.2}, "P1": {"Vzz_1e21_V_per_m2": -0.98, "asymmetry": 0.99}, "P2": {"Vzz_1e21_V_per_m2": -1.28, "asymmetry": 0.68}, "S1": {"Vzz_1e21_V_per_m2": 17.4, "asymmetry": 0.24, "isotope": "33S", "quadrupole_coupling_size_MHz": 29.2, "highest_NQR_line_MHz": 14.7}, "S2": {"Vzz_1e21_V_per_m2": 17.5, "asymmetry": 0.35, "isotope": "33S", "quadrupole_coupling_size_MHz": 29.4, "highest_NQR_line_MHz": 15.0}, "S3": {"Vzz_1e21_V_per_m2": 17.7, "asymmetry": 0.21, "isotope": "33S", "quadrupole_coupling_size_MHz": 29.8, "highest_NQR_line_MHz": 15.0}, "S4": {"Vzz_1e21_V_per_m2": 17.5, "asymmetry": 0.2, "isotope": "33S", "quadrupole_coupling_size_MHz": 29.4, "highest_NQR_line_MHz": 14.8}, "S5": {"Vzz_1e21_V_per_m2": 17.8, "asymmetry": 0.28, "isotope": "33S", "quadrupole_coupling_size_MHz": 29.8, "highest_NQR_line_MHz": 15.1}, "S6": {"Vzz_1e21_V_per_m2": 17.2, "asymmetry": 0.13, "isotope": "33S", "quadrupole_coupling_size_MHz": 28.9, "highest_NQR_line_MHz": 14.5}}}, "structure": {"cell": {"a": 6.319, "b": 10.851, "c": 26.334, "beta": 97.25}, "sites": [["Ag", "8f", 0.1085, 0.0913, 0.0592], ["Ag", "8f", 0.1136, 0.1172, 0.1745], ["Zn", "8f", 0.0944, 0.4472, 0.131], ["P", "8f", 0.1148, 0.2367, 0.5813], ["P", "8f", 0.1258, 0.2202, 0.6666], ["S", "8f", 0.0062, 0.4111, 0.5622], ["S", "8f", 0.0791, 0.2891, 0.4332], ["S", "8f", 0.0927, 0.1065, 0.9478], ["S", "8f", 0.1776, 0.4247, 0.3111], ["S", "8f", 0.1743, 0.1892, 0.8148], ["S", "8f", 0.2577, 0.1168, 0.3039]], "relaxed_in": "r²SCAN+rVV10", "starting_structure": "a calculated one from the Materials Project"}, "ground_state": {"method": "r²SCAN+rVV10", "program": "dft", "energy_above_hull_meV_per_atom": 0, "magnetic_order": "none"}, "notes_on_the_results": {"notes": ["Where the asymmetry is near 1, Vzz's sign and axis say little."]}, "run_times": {"this_property": ["r²SCAN+rVV10 single point with electric field gradients (44 atoms, 48 k-points): 29 s on 16 vCPUs (AMD EPYC)."]}}